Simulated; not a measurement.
{"formula": "C12H25NO5", "space_group": "P1", "property": "effective masses", "method": {"name": "r²SCAN+rVV10 without spin–orbit coupling or phonons, as the bare bands' conductivity masses, averaged over each edge's carriers at 300 K", "program": "The DFT code and BoltzTraP2 26.3.1"}, "notes": ["A carrier's mass is the harmonic mean over directions.", "The distance to the next band is the least at one k-point, among the states within 0.1 eV of the edge.", "A density-of-states mass gives the effective density of states at 300 K, and can lie under the conductivity mass where a band isn't parabolic.", "Values are capped at 50 mₑ. A heavier mass is only rough, and the interpolation's noise can make it far too light.", "Coordinates of k are in the reciprocal axes of the conventional cell.", "The remaining notes are on the crystal's structure and ground state.", "In a crystal of molecules, the gap in r²SCAN+rVV10 was typically 35 to 45% narrower than by G₀W₀ in our tests."], "structure": {"cell": {"a": 6.086, "b": 7.546, "c": 7.886, "alpha": 102.24, "beta": 90.25, "gamma": 106.8}, "sites": [["C", "1a", 0, 0, 0], ["C", "1a", -0.0004, 0.9337, 0.6673], ["C", "1a", 0.03, 0.8647, 0.8338], ["C", "1a", 0.0477, 0.2894, 0.7311], ["C", "1a", 0.1394, 0.1294, 0.6395], ["C", "1a", 0.2611, 0.8233, 0.8484], ["C", "1a", 0.3986, 0.183, 0.6773], ["C", "1a", 0.4515, 0.7963, 0.3253], ["C", "1a", 0.501, 0.6226, 0.3685], ["C", "1a", 0.6236, 0.5296, 0.2218], ["C", "1a", 0.6758, 0.3639, 0.2727], ["C", "1a", 0.8376, 0.6762, 0.8143], ["H", "1a", 0.0268, 0.8263, 0.5588], ["H", "1a", 0.0737, 0.3115, 0.8716], ["H", "1a", 0.1371, 0.421, 0.6931], ["H", "1a", 0.1438, 0.1302, 0.0323], ["H", "1a", 0.1709, 0.0099, 0.3777], ["H", "1a", 0.175, 0.2411, 0.413], ["H", "1a", 0.1665, 0.5345, 0.3752], ["H", "1a", 0.2594, 0.7456, 0.9509], ["H", "1a", 0.2914, 0.7363, 0.7261], ["H", "1a", 0.4059, 0.9522, 0.8825], ["H", "1a", 0.4411, 0.2144, 0.817], ["H", "1a", 0.4688, 0.0698, 0.6145], ["H", "1a", 0.483, 0.3105, 0.6301], ["H", "1a", 0.5149, 0.4841, 0.1006], ["H", "1a", 0.5728, 0.091, 0.2434], ["H", "1a", 0.617, 0.6711, 0.4865], ["H", "1a", 0.6684, 0.6999, 0.8205], ["H", "1a", 0.7857, 0.6335, 0.2079], ["H", "1a", 0.8184, 0.9289, 0.6524], ["H", "1a", 0.8413, 0.5796, 0.6904], ["H", "1a", 0.8586, 0.6065, 0.9187], ["H", "1a", 0.8398, 0.0365, 0.9901], ["H", "1a", 0.8644, 0.2572, 0.697], ["H", "1a", 0.9276, 0.0676, 0.4079], ["H", "1a", 0.991, 0.9293, 0.1081], ["O", "1a", 0.2456, 0.7907, 0.3068], ["O", "1a", 0.2967, 0.4906, 0.4], ["O", "1a", 0.5356, 0.1971, 0.1954], ["O", "1a", 0.6249, 0.9335, 0.3133], ["O", "1a", 0.8307, 0.3849, 0.3815], ["N", "1a", 0.1011, 0.1123, 0.4456]], "relaxed_in": "r²SCAN+rVV10", "starting_structure": "a measured one from the Crystallography Open Database"}, "values": {"electron_mass_mₑ": 8.7, "electron_masses_by_direction_mₑ": {"at 3° from b": 4.2, "at 2° from the normal to the bc plane": 11, "at 5° from the normal to the ab plane": "over 50"}, "electron_density_of_states_mass_mₑ": 7.4, "effective_density_of_conduction_states_at_300_K_per_cm3": 5e+20, "conduction_bottom_at": "zone-boundary point k = (0, 0, 0.5)", "distance_to_the_next_conduction_band_eV": 0.54, "hole_mass_mₑ": 3.6, "hole_masses_by_direction_mₑ": {"at 8° from b": 1.5, "at 8° from the normal to the bc plane": 5.8, "normal to the ab plane": "over 50"}, "hole_density_of_states_mass_mₑ": 5.4, "effective_density_of_valence_states_at_300_K_per_cm3": 3.1e+20, "valence_top_at": "zone-boundary point k = (0.5, −0.5, 0.5)", "distance_to_the_next_valence_band_eV": 0.29}, "ground_state": {"method": "r²SCAN+rVV10", "program": "dft", "energy_above_hull_meV_per_atom": 81, "magnetic_order": "none"}, "notes_on_the_results": {"notes": ["Electrons, whose edge lies at the zone-boundary point k = (0, 0, 0.5): 4.17 mₑ at 3° from b, 11.0 at 2° from the normal to the bc plane and 77 at 5° from the normal to the ab plane, with a harmonic mean of 8.74. Their density-of-states mass, with all bands and valleys, is 7.38 mₑ. At the edge's own wavevector, the next band lies 0.87 eV higher. Among the states within 0.1 eV of the edge, that vertical distance falls to about 0.54 eV.", "Holes, whose edge lies at the zone-boundary point k = (0.5, −0.5, 0.5): 1.51 mₑ at 8° from b, 5.81 at 8° from the normal to the bc plane and 140 normal to the ab plane, with a harmonic mean of 3.56. Their density-of-states mass, with all bands and valleys, is 5.39 mₑ. At the edge's own wavevector, the next band lies 0.40 eV lower. Among the states within 0.1 eV of the edge, that vertical distance falls to about 0.29 eV."], "on_the_method": {"known_error": "We have no test on crystals of molecules or on bands as narrow as its electrons' and holes', whose masses depend strongly on the functional, and whose real carriers often hop as small polarons."}}, "run_times": {"this_property": ["r²SCAN+rVV10 single point with band energies, 4 runs (43 atoms, 36 k-points): from 20 s (bands at 86 k-points) to 40 s (bands at 320 k-points) on 16 vCPUs (AMD EPYC), summing to 2.2 min.", "BoltzTraP2, band interpolation and Boltzmann transport (43 atoms, 3 bands, 347 irreducible k-points): 3 s on 4 vCPUs (AMD EPYC).", "Together these used 36 vCPU-minutes."]}}